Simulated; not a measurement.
{"material": "amorphous B₄₉N₂₇Si₁₈C₆ at 2.467 g/cm³", "nominal_atomic_percent": {"B": 49.0, "C": 6.0, "N": 27.0, "Si": 18.0}, "how_its_cells_were_made": "Learned potentials (NEPs) cooled 6 melts of about 100 atoms (starting temperature 3500 to 4000 K) at 7.6 to 30 K/ps, at the stated density. Of several coolings of each, the amorphous one of lowest energy was annealed by the learned potential PET-MAD. The amorphous ones were 5 from NEP89. VASP, in r²SCAN+rVV10 without spin, then relaxed each glass's atoms at 0 K. Springs hindered gas molecules from forming while it was hot. The density is an input. So fast a quench leaves far more dangling bonds than a real film has, and the composition may really crystallise or unmix.", "remarks": ["Some of these results are doubtful; see the notes after them."], "cells": 5, "density": {"method": "It's an input.", "g_per_cm3": 2.47}, "pressure": {"method": "The static pressure at that density, in r²SCAN+rVV10 by our DFT code.", "known_error": "It was within 1.5 GPa of VASP's in 19 films. It depends on the quench, and isn't a prediction of a deposited film's stress.", "gpa": -1.1}, "thermal_conductivity": {"method": "Calculated by the harmonic theory of Allen and Feldman, in r²SCAN+rVV10 without spin, by our plane-wave PAW DFT code. That relaxed each cell's atoms again at its volume, to 0.003 eV/Å, and found its force constants by perturbation theory, at 500 eV and the k-point (¼, ¼, ¼). They were interpolated to 4×4×4 wavevectors, with the long-ranged forces of the Born charges. Those forces are left out in cells 1, 2 and 4, and the levels there are smeared by 0.05 eV. A mode's diffusivity sums its couplings to the others by the heat flux, and we gave that sum's delta function a Gaussian's standard deviation of 1.9 to 2 meV, which is four spacings of the lower half of the modes. The modes have Bose–Einstein statistics, and the structure is frozen at every temperature. Anharmonicity, the long free paths of sound waves, any electrons' heat and a film's interfaces are left out.", "known_error": "It failed its check, and can read far too low. For 17 films of silicon nitride, silicon and carbon at room temperature, it gave a median 0.7 of the measured value, and 0.4 to 1.0 for eight in ten. It told them apart no better than one constant does. Hydrogenated silicon came out at a third of the measured value, and a bulk diamond-like carbon at under a tenth. Three carbon films read 0.8 to 1.5 at room temperature, and 0.4 to 0.9 at 100 K.", "numerical_tests": "In tests on ten networks' cells, more k-points moved the value at 300 K by 1% or less, and the Born charges' forces by up to 3%. Twice the atoms raised silicon's by 11%. VASP's force constants, with our own sum, agreed within about 1% in one cell.", "cautions": ["Some of these results are doubtful; see the notes after them."], "at_300_k_w_per_m_k": 1.2, "its_standard_error_over_the_cells": 0.03, "by_cell_at_300_k_w_per_m_k": {"1": 1.16, "2": 1.23, "3": 1.13, "4": 1.21, "5": 1.28}, "thermal_diffusivity_at_300_k_mm2_per_s": 0.559, "by_temperature_w_per_m_k": {"100 K": 0.432, "150 K": 0.704, "200 K": 0.919, "250 K": 1.08, "300 K": 1.2, "400 K": 1.36, "500 K": 1.45, "600 K": 1.51}, "notes_on_the_results": {"cautions": ["In every cell, halving or doubling the Gaussian changes the value at 100 K by 17 to 23%.", "Cell 2: Its response to a field was very uneven, or off by over 10% by the program's estimate, so it was run again without the field."]}}, "minimum_thermal_conductivity": {"method": "Cahill and Pohl's formula, for comparison, with the speeds of sound from Voigt's averages of VASP's r²SCAN+rVV10 elastic constants. For those a learned potential proposed how the ions follow a strain.", "known_error": "For 17 films, the value at 300 K was a median 0.75 of the measured one, and 0.55 to 1.5 for eight in ten. It told them apart no better than one constant does.", "longitudinal_and_transverse_speeds_km_per_s": [10.3, 6.04], "at_300_k_w_per_m_k": 1.7, "at_high_temperature_w_per_m_k": 2.7}, "thermodynamics": {"method": "Our harmonic sums over the same r²SCAN+rVV10 modes of our DFT code, at constant volume.", "known_error": "They weren't checked against measurements. They leave out anharmonicity, expansion, the glass transition and the configurational entropy.", "heat_capacity_j_per_g_k": {"100 K": 0.186, "150 K": 0.372, "200 K": 0.557, "250 K": 0.726, "300 K": 0.871, "400 K": 1.1, "500 K": 1.25, "600 K": 1.35}, "vibrational_entropy_at_300_k_j_per_k_and_mole_of_atoms": 9.09, "zero_point_energy_mev_per_atom": 119.0}, "vibrations": {"method": "Our sums over the same harmonic r²SCAN+rVV10 modes and Allen–Feldman diffusivities of our DFT code, with the cells pooled. A participation ratio is 1 where all atoms share a mode's energy equally.", "known_error": "They weren't checked against measurements. In four cells of various glasses, VASP's wavenumbers agreed within about 5 cm⁻¹ (root mean square). So small a cell describes the lowest band poorly, and overstates a localised mode's participation ratio.", "columns": ["per cent of the modes", "their mean diffusivity in mm²/s", "per cent of the conductivity at 300 K", "their mean participation ratio at Γ", "per cent of the infrared intensity at Γ, by the Born charges of cells 3 and 5"], "by_wavenumber_per_cm": {"0 to 100": [0.7, 3.136, 7.6, 0.08, 0.0], "100 to 200": [5.7, 1.026, 19.2, 0.32, 0.8], "200 to 300": [9.7, 0.749, 22.2, 0.39, 1.6], "300 to 400": [11.0, 0.633, 19.1, 0.44, 2.8], "400 to 500": [11.6, 0.489, 13.5, 0.45, 4.1], "500 to 600": [11.1, 0.377, 8.4, 0.44, 4.8], "600 to 700": [10.4, 0.282, 4.8, 0.39, 6.0], "700 to 800": [8.8, 0.224, 2.6, 0.32, 9.2], "800 to 900": [8.2, 0.169, 1.4, 0.26, 9.4], "900 to 1000": [6.4, 0.125, 0.6, 0.21, 11.5], "1000 to 1100": [6.0, 0.094, 0.3, 0.16, 11.6], "1100 to 1200": [4.3, 0.079, 0.1, 0.13, 11.7], "1200 to 1300": [3.1, 0.057, 0.1, 0.1, 8.3], "1300 to 1400": [2.2, 0.068, 0.0, 0.08, 14.8], "1400 to 1500": [0.4, 0.033, 0.0, 0.05, 1.8], "1500 to 1600": [0.1, 0.011, 0.0, 0.05, 1.7], "1600 to 1700": [0.1, 0.0, 0.0, 0.02, 0.0], "1800 to 1900": [0.1, 0.0, 0.0, 0.02, 0.0]}}, "notes_on_the_results": {"remarks": ["1 of the 6 melts ended with crystallites or stacked layers, and is left out."]}, "run_times": ["r²SCAN+rVV10 relaxation, perturbation theory and Allen–Feldman sums in our DFT code, 3 runs (100 atoms): 378 to 388 s each on 16 vCPUs (AMD EPYC).", "r²SCAN+rVV10 relaxation, perturbation theory with a field and Allen–Feldman sums in our DFT code, 3 runs (100 atoms): 465 to 506 s each on 16 vCPUs (AMD EPYC)."]}